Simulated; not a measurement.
{"formula": "LaCeZn2As2O2", "space_group": "P4mm", "property": "Bader charges", "method": {"name": "r²SCAN, with Bader's analysis of the density", "program": "our DFT code", "known_error": "In our tests on over 100 crystals, our DFT code's and VASP's mean charges of an element differed by 0.01 e in the median, and by about 0.3 e at most, in perchlorates, where our DFT code's match a calculation with all the electrons."}, "notes": ["A Bader charge is not an oxidation state: in a salt it's usually smaller, and in an alloy it also counts how the atoms share the space.", "Our own script averages the atoms' charges, and gives any maximum of the density on a bond between two like atoms of a non-metal or metalloid to those atoms.", "Electrons between the atoms, as in an electride, count as an atom's unless the density has a maximum there.", "The remaining notes are on the crystal's structure and ground state.", "r²SCAN leaves the 4f electron of trivalent Ce at the Fermi level, which can make an insulator a metal. A partly filled 4f shell has several states in r²SCAN, and a calculation can end in one that is up to 0.1 eV per atom above the lowest.", "r²SCAN can give a metal moments that are too large, or that the real one lacks, and can choose the wrong order."], "caution": "The crystal's structure or ground state is in some doubt; see the notes after the results.", "values": {"mean_charges_e": {"La": 2.02, "Ce": 2.0, "Zn": 0.52, "As": -1.19, "O": -1.34}, "mean_basin_volumes_Å3": {"La": 19.8, "Ce": 19.2, "Zn": 14.2, "As": 28.3, "O": 13.2}}, "structure": {"cell": {"a": 4.071, "c": 9.07}, "sites": [["La", "1a", 0, 0, 0], ["Ce", "1b", 0.5, 0.5, 0.267], ["Zn", "2c", 0.5, 0, 0.6329], ["As", "1a", 0, 0, 0.4631], ["As", "1b", 0.5, 0.5, 0.8036], ["O", "2c", 0.5, 0, 0.1365]], "relaxed_in": "r²SCAN", "starting_structure": "a calculated one from the Open Quantum Materials Database"}, "ground_state": {"method": "r²SCAN", "program": "our DFT code", "energy_above_hull_meV_per_atom": 0, "magnetic_order": "ferromagnetic", "kind_of_order_is_decided_in_this_method": false}, "notes_on_the_results": {"notes": ["The remaining notes are on the crystal's structure and ground state.", "The magnetic order is undecided, since the lowest states are too close to rank with confidence.", "In its magnetic order, a distortion shifts atoms by up to 0.03 Å, which is averaged out in the structure that is given.", "The ground state's bands, in r²SCAN, touch or overlap only slightly, and that functional can close a real gap.", "The search for the ground state has two passes, and its times and messages cover both. That descent is used where it ends clearly lower. The competing phases had no such descent, so a magnetic one may have a lower state too, which would raise the crystal against it.", "The filling of the orbitals can lower the symmetry, and so split sites and k-points that would be equivalent. The space group, polarity and names of k-points here are those of the structure with any slight distortion averaged out. To within 0.01 Å, the relaxed atoms themselves have the space group Pm."]}, "run_times": {"this_property": ["Our DFT code, r²SCAN single point with Bader charges (8 atoms, 576 k-points, spin-polarised): 10 min on 4 vCPUs (Intel Xeon)."]}}